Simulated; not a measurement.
{"formula": "La2YMg3", "space_group": "P4/mmm", "property": "relaxed structure and formation energy", "method": {"name": "r²SCAN", "program": "dft", "known_error": "On alloys and other crystals with few anions or none in our tests, it missed measured formation enthalpies by 0.05 eV per atom and volumes by 1.5% on average. Its competing phases and elements may have used any of our builds. Put on one zero, their energies agreed within 0.13 meV per atom in nine of ten, but about one magnetic run in fifty ended in another state."}, "notes": ["A learned potential took the relaxation's first steps, and DFT finished it. No distortion of lower symmetry was looked for, except any that an order of spins or orbitals brings, so the crystal may be unstable against one.", "The hull is built from a list of measured and predicted phases of these elements, in the same method. Most of those were relaxed by a learned potential and then loosely by DFT, which in a few left the potential's cell as it was.", "In our tests the cohesive energies of 22 transition metals missed by 0.4 eV per atom on average, and a compound carries its elements' errors in proportion.", "The states at the Fermi level are averaged over about 0.1 eV.", "A label such as Mg1 counts that element's sites, in the structure's order.", "The formation energy is relative to double hcp La, hcp Y (ferromagnetic in r²SCAN, unlike the real metal; the moments lower that metal by about 40 meV per Y atom) and hcp Mg.", "Our list of phases has no other structure of this formula, so none was compared."], "structure": {"cell": {"a": 3.904, "c": 11.855}, "sites": [["La", "2g", 0, 0, 0.3277], ["Y", "1a", 0, 0, 0], ["Mg", "1d", 0.5, 0.5, 0.5], ["Mg", "2h", 0.5, 0.5, 0.1531]], "relaxed_in": "r²SCAN", "before_relaxation": {"source": "a calculated one from the Alexandria database", "space_group": "P4/mmm", "cell": {"a": 3.897, "c": 11.795}, "sites": [["La", "2g", 0, 0, 0.3283], ["Y", "1a", 0, 0, 0], ["Mg", "1d", 0.5, 0.5, 0.5], ["Mg", "2h", 0.5, 0.5, 0.1542]]}}, "values": {"formation_energy_eV_per_atom": -0.113, "energy_above_hull_meV_per_atom": 8, "cohesive_energy_eV_per_atom": 2.97, "band_gap_eV": 0.0, "states_at_fermi_level_per_eV_per_atom": 1.09, "unenhanced_sommerfeld_coefficient_mJ_per_K2_per_mol_of_atoms": 2.58, "density_g_per_cm3": 4.04, "volume_Å3_per_atom": 30.12, "magnetic_order": "none", "dimensions_of_bonding": 3, "is_polar": false, "nearest_neighbours_Å": {"Y–Mg": 3.3, "La–Mg": 3.43}, "neighbours": {"La": "8 Mg (4 at 3.43 and 4 at 3.45 Å), 1 Y at 3.88 Å and 4 La at 3.90 Å", "Y": "8 Mg at 3.30 Å and 2 La at 3.88 Å", "Mg1": "8 La at 3.43 Å", "Mg2": "4 Y at 3.30 Å, 4 La at 3.45 Å and 1 Mg at 3.63 Å"}, "shortest_distances_of_other_pairs_Å": {"Y–Y": 3.9}, "lowest_mixture_of_other_formulas": [{"formula": "LaMg", "space_group": "Pm-3m", "share_of_atoms": 0.667, "formation_energy_eV_per_atom": -0.125, "structure_is_from": "the Materials Project"}, {"formula": "YMg", "space_group": "Pm-3m", "share_of_atoms": 0.333, "formation_energy_eV_per_atom": -0.112, "structure_is_from": "the Materials Project"}], "energy_above_that_mixture_meV_per_atom": 8}, "notes_on_the_results": {"notes": ["The relaxed crystal is itself among the listed phases, one from Alexandria.", "No lower state came from starting with parallel or opposed spins. The relaxation ended with a net 0.11 μB in its cell of 6 atoms, which counts as only a trace, so the final run had no spin."]}, "run_times": {"relaxation_and_ground_state": ["The learned potential PET-MAD, first guess at the structure, which DFT may not use (6 atoms): 10 s on 4 vCPUs (AMD EPYC).", "r²SCAN single point, 13 runs: from 6 s (6 atoms, 243 k-points, light settings) to 30 s (12 atoms, 98 k-points, spin-polarised, light settings) on 4 vCPUs (AMD EPYC), summing to 3.2 min.", "r²SCAN single point (12 atoms, 128 k-points, spin-polarised, light settings): 21 s on 16 vCPUs (AMD EPYC).", "r²SCAN relaxation, 2 runs (6 atoms, 196 k-points, spin-polarised, 4 steps): 17 to 25 s each on 16 vCPUs (AMD EPYC).", "r²SCAN single point with band energies (6 atoms, 256 k-points, bands at 126 k-points): 13 s on 4 vCPUs (AMD EPYC).", "Together these used 31 vCPU-minutes."]}}